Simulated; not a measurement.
{"what": "The passage of one N atom through graphene with a divacancy whose 4 rim atoms are replaced by N.", "series": ["Non-metal atoms through graphene with a divacancy whose 4 rim atoms are replaced by N (the atom changes)", "N atoms through openings in graphene (the opening changes)"], "method": "Plane-wave PAW DFT in VASP 6.6.1, with Gaussian smearing of 0.05 eV, and a correction of the energy for the cell's dipole. Structures, and every value that names no other method, are from r²SCAN+rVV10 on a shifted 2×2 k-mesh, at its own lattice constant. Structures, paths and vibrations are on quicker settings (450 eV, coarser grids and softer datasets), and the values under energies are single points at 500 eV. At each minimum and top the next lower total moment was tried too. So was the next higher, if the free guest and the empty sheet have that much, if moments were opposed, or if the gap for turning a spin was under 1.2 eV. Where a low-lying state had two or more unpaired electrons on separate atoms, one start with those opposed was tried as well. The values of HSE06+D3(BJ), rev-vdW-DF2, RPBE+D3(0) are single points at those structures, from r²SCAN+rVV10's lowest spin state and any of another total within 0.4 eV, and not their own minima or saddles. D3 is added by the library dftd3, with no three-body term. Each value under energies includes the change that r²SCAN+rVV10 gave on a shifted 4×4 k-mesh. The periodic cell is neutral, with one guest, and the sheet free-standing, with no substrate or field. Spin is collinear, with no spin–orbit coupling. Energies are static, with no zero-point or thermal terms, except where they say so.", "search": "The learned potential PET-MAD-S 1.6 proposed the structures: it dropped the atom on up to ten spots of each face (or of one, where they're alike) and put it at 16 random places in the sheet, all within 2.5 Å of the defect's middle. The minima and tops given here were then relaxed in r²SCAN+rVV10, with every atom free and the cell fixed, by our own optimiser. A hop's images were roughly relaxed across it, each with a spring to its proposed place, and its saddle was then converged with no spring. A saddle's order was tested only in the guest's own vibrations. The atom was also dropped into the widest channel in r²SCAN+rVV10 itself, and straight over the potential's best landing if that lay within the sheet and no other drop had reached it. The potential disfavours an unbonded atom, so DFT also followed the way straight through the widest channel. The potential's ways were then considered only if that had a barrier of over 0.3 eV, and without their hops to or from minima over its top. The path is the lowest over all those hops, which may be joined through copies by symmetry. Hops that looked far lower than the highest weren't climbed. No path was tried on which the atom stays behind in place of one of the sheet's, or carries one away, so a lower route may exist.", "lab_check": "This kind missed its only measured barrier: r²SCAN+rVV10 gives 4.2 eV for H through flat graphene, four times the 1.0 eV that one lab infers for it (Sun et al., arXiv:1912.09220), perhaps of another process. H's binding to graphene is within 3% of a value inferred from its lifetime on graphite, and Si's bond in graphene's vacancy within 4% of its imaged length. Six of seven observed sites or moments are right. The exception is H on h-BN, which is seen on B in a thin film, and here rests unbonded. Nothing is checked for the chalcogenides, or for a barrier at a defect.", "known_errors": "The search can miss a lower path or minimum. Two random cases that were searched again, harder and from another seed, gave the same within 1 meV, which is too few to say how often. The cell's size is still untested for atoms. The other functionals are at the main one's lattice constant, so part of their spread is strain. In graphene and h-BN, RPBE gains about 0.8 eV for each Å by which the sheet's bonds lengthen in all, which can be most of a low barrier, and rev-vdW-DF2 a third of that. ", "definitions": "A minimum counts if the guest has pulled none of the sheet's atoms from its place and lies within 3.3 Å of the defect's axis, or else only where no other was found. A landing is the lowest such one that an atom dropped from that side relaxed into, which can lie within the sheet, or any lower one on the paths at over 0.5 Å from the middle on that side, if the way from there has the same top. A barrier is the path's top over that landing, so it leaves out the energy to get away again afterwards. The binding energy is the free atom's and the empty sheet's, less that of the deepest minimum that counts, which needn't lie on the path. A height is over the sheet's middle plane, as that lies about the atom. ", "doubts": ["Some of these results are doubtful; see the notes after them."], "empty_sheet": {"cell": "C66N4", "lattice_constant_A": 2.456, "faces_are_alike": true, "widest_straight_channel_radius_to_the_nuclei_A": 1.91, "buckling_A": 0.31, "cell_moment_muB": 0, "about": "It was relaxed from the lowest form that an earlier search, in our DFT code, had found from starts near the plain cut. One whose atoms have hopped to other sites could be lower.", "largest_move_as_the_opening_relaxed_A": 0.17}, "free_atom_moment_muB": {"r²SCAN+rVV10": 3.0, "HSE06+D3(BJ)": 3.0, "rev-vdW-DF2": 3.0, "RPBE+D3(0)": 3.0}, "outcome": "A trap lies on the path, out of which the atom has to climb about 1.0 eV in r²SCAN+rVV10, more than the barrier from above. In r²SCAN+rVV10 the top lies 1.7 eV under the free atom, so the barrier and any rate are only those of moving between two bound sites, and not of getting free. The roughly relaxed images of a path with no reliable top rise to about 0.1 eV over the upper landing, in r²SCAN+rVV10 on the quicker settings, though they may have skipped a higher point, or lie over a lower way. In r²SCAN+rVV10 the opening holds the atom 2.2 eV more tightly than the perfect sheet's face does, so getting away costs more than passing. The guest is one of the sheet's own elements, so it can fill an empty site, or change places with one of the sheet's atoms. Only its own passage was searched, and such an exchange may be far easier, so no rate is given.", "energies": {"barrier_from_above_eV": {"r²SCAN+rVV10": 0.16, "HSE06+D3(BJ)": 0.23, "rev-vdW-DF2": 0.04, "RPBE+D3(0)": 0.16}, "binding_energy_eV": {"r²SCAN+rVV10": 2.65, "HSE06+D3(BJ)": 2.57, "rev-vdW-DF2": 3.22, "RPBE+D3(0)": 2.78}, "top_over_the_free_atom_eV": {"r²SCAN+rVV10": -1.65, "HSE06+D3(BJ)": -1.4, "rev-vdW-DF2": -2.22, "RPBE+D3(0)": -1.87}, "top_over_the_deepest_minimum_eV": {"r²SCAN+rVV10": 1.0, "HSE06+D3(BJ)": 1.17, "rev-vdW-DF2": 0.99, "RPBE+D3(0)": 0.92}, "deepest_minimum_over_half_a_molecule_of_N₂_eV": {"r²SCAN+rVV10": 2.12, "HSE06+D3(BJ)": 2.3, "rev-vdW-DF2": 1.9, "RPBE+D3(0)": 2.25}, "top_over_half_a_molecule_of_N₂_eV": {"r²SCAN+rVV10": 3.12, "HSE06+D3(BJ)": 3.47, "rev-vdW-DF2": 2.89, "RPBE+D3(0)": 3.16}, "deepest_minimum_over_an_adatom_on_the_perfect_sheet_eV": {"r²SCAN+rVV10": -2.2, "HSE06+D3(BJ)": -2.16, "rev-vdW-DF2": -2.43, "RPBE+D3(0)": -2.13}, "top_over_an_adatom_on_the_perfect_sheet_eV": {"r²SCAN+rVV10": -1.2, "HSE06+D3(BJ)": -0.99, "rev-vdW-DF2": -1.44, "RPBE+D3(0)": -1.21}}, "the_guest's_vibrations_per_cm": {"about": "Harmonic, and negative where imaginary. The sheet is held still, so the top's lowest, which is taken as the one along the path, can be real. Those under about 100, or 200 for H, are within the noise.", "at_the_landing_from_above": [250, 417, 959], "at_the_top": [-166, 407, 911]}, "what_zero_point_energy_would_add_to_the_barrier_eV": -0.02, "landing_from_above": {"height_A": 1.07, "nearest_neighbours_A": {"N": [1.26]}, "moment_in_the_guest's_paw_sphere_muB": 0.78, "guest_bader_charge_e": 0.06, "largest_move_of_a_sheet_atom_A": 0.46, "cell_moment_muB": {"r²SCAN+rVV10": 1.0, "HSE06+D3(BJ)": 1.0, "rev-vdW-DF2": 1.0, "RPBE+D3(0)": 1.0}}, "deepest_minimum": {"height_A": 0.0, "nearest_neighbours_A": {"N": [1.36, 1.36]}, "moment_in_the_guest's_paw_sphere_muB": 0.0, "guest_bader_charge_e": 0.03, "largest_move_of_a_sheet_atom_A": 0.21, "cell_moment_muB": 0}, "top_of_the_path": {"height_A": 0.73, "nearest_neighbours_A": {"N": [1.29]}, "moment_in_the_guest's_paw_sphere_muB": 0.39, "guest_bader_charge_e": 0.02, "largest_move_of_a_sheet_atom_A": 0.23, "cell_moment_muB": {"rev-vdW-DF2": 0.97, "RPBE+D3(0)": 0.98}, "energy_of_deforming_the_sheet_alone_eV": 0.6}, "held_in_the_widest_channel": {"about": "In r²SCAN+rVV10 on the quicker settings, with the atom held at the height at which that is narrowest, and all else roughly relaxed on a spring. It needn't be a minimum or a saddle.", "over_the_free_atom_eV": -1.57}, "path": {"about": "From above to below, in r²SCAN+rVV10 on the quicker settings and the coarser mesh. Energies count from the landing from above, and the images' include the smearing's entropy. Images are only roughly relaxed, on springs, and can lie a few per cent over a saddle. Of two humps in a hop that mirror each other only one was climbed.", "steps": [{"minimum_eV": 0.0, "height_A": 1.07, "nearest_neighbours_A": {"N": [1.26]}}, {"hop": "climbed", "top_eV": 0.18, "images_height_A": [1.07, 0.89, 0.73, 0.65, 0.42, 0.21, -0.0], "images_eV": [0.0, 0.04, 0.18, -0.44, -0.68, -0.78, -0.8], "images_cell_moment_muB": [1.0, 1.0, 1.0, 1.0, 0.0, 0.0, 0.0]}, {"minimum_eV": -0.8, "height_A": -0.0, "nearest_neighbours_A": {"N": [1.36, 1.36]}}, {"hop": "a copy of another by symmetry", "top_eV": 0.18, "images_height_A": [0.0, -0.21, -0.42, -0.65, -0.73, -0.89, -1.07], "images_eV": [-0.8, -0.78, -0.68, -0.44, 0.18, 0.04, 0.0], "images_cell_moment_muB": [0.0, 0.0, 0.0, 1.0, 1.0, 1.0, 1.0]}, {"minimum_eV": 0.0, "height_A": -1.07, "nearest_neighbours_A": {"N": [1.26]}}], "crosses_this_far_from_the_axis_A": 0.7}, "structures": {"about": "Cartesian positions in Å, from r²SCAN+rVV10, of the guest and then of 24 of the sheet's atoms about its way.", "cell": [[14.737, 0.0, 0.0], [-7.368, 12.762, 0.0], [0.0, 0.0, 14.0]], "empty": ["C -1.75 2.47 -0.07", "N -0.57 1.83 -0.16", "C -1.82 3.90 -0.04", "C 1.82 -3.90 0.04", "N 0.57 -1.83 0.15", "C 1.75 -2.47 0.07", "N 1.87 0.42 -0.16", "C 3.02 -0.28 -0.07", "C 0.58 2.49 -0.13", "C 1.87 1.75 -0.13", "C -0.60 4.62 -0.05", "C 0.62 3.92 -0.06", "C 2.99 -1.72 0.00", "C 3.08 2.50 -0.06", "C -4.29 -0.38 0.04", "C -4.31 -1.79 0.05", "C -3.08 -2.50 0.06", "C -3.02 0.28 0.07", "N -1.87 -0.42 0.15", "C -4.23 2.44 0.00", "C -2.99 1.73 0.00", "C -0.62 -3.92 0.06", "C -1.87 -1.75 0.13", "C -0.58 -2.49 0.13"], "landing_from_above": ["N -0.92 0.08 1.23", "C -1.76 2.50 -0.07", "N -0.59 1.84 -0.20", "C -1.82 3.91 -0.07", "C 1.82 -3.90 0.07", "N 0.58 -1.85 0.35", "C 1.75 -2.47 0.15", "N 1.86 0.41 -0.19", "C 3.02 -0.28 -0.08", "C 0.58 2.48 -0.20", "C 1.86 1.74 -0.19", "C -0.60 4.63 -0.11", "C 0.62 3.91 -0.15", "C 2.99 -1.73 0.03", "C 3.07 2.49 -0.13", "C -4.27 -0.37 0.14", "C -4.30 -1.79 0.16", "C -3.07 -2.50 0.18", "C -3.05 0.33 0.22", "N -1.89 -0.44 0.62", "C -4.24 2.45 0.00", "C -2.99 1.74 0.06", "C -0.62 -3.93 0.09", "C -1.85 -1.83 0.34", "C -0.58 -2.51 0.27"], "deepest_minimum": ["N -0.65 0.37 0.00", "C -1.85 2.48 0.00", "N -0.67 1.73 0.00", "C -1.84 3.89 0.00", "C 1.84 -3.91 0.00", "N 0.62 -1.83 0.01", "C 1.78 -2.49 0.01", "N 1.90 0.38 0.00", "C 3.05 -0.30 0.00", "C 0.59 2.41 0.00", "C 1.86 1.71 0.00", "C -0.61 4.60 0.00", "C 0.60 3.85 0.00", "C 3.02 -1.75 0.00", "C 3.07 2.48 0.00", "C -4.28 -0.35 0.00", "C -4.28 -1.77 0.00", "C -3.03 -2.44 0.00", "C -3.08 0.36 0.00", "N -1.83 -0.29 0.00", "C -4.29 2.48 0.00", "C -3.07 1.77 0.00", "C -0.61 -3.90 0.00", "C -1.79 -1.71 0.00", "C -0.55 -2.46 0.00"], "top_of_the_path": ["N -0.80 0.24 0.82", "C -1.80 2.50 -0.03", "N -0.62 1.82 -0.08", "C -1.83 3.91 -0.04", "C 1.83 -3.91 0.01", "N 0.60 -1.84 0.21", "C 1.77 -2.48 0.06", "N 1.87 0.40 -0.13", "C 3.03 -0.29 -0.07", "C 0.58 2.45 -0.07", "C 1.86 1.72 -0.08", "C -0.61 4.62 -0.04", "C 0.61 3.89 -0.04", "C 3.01 -1.74 -0.01", "C 3.07 2.49 -0.04", "C -4.28 -0.36 0.06", "C -4.29 -1.78 0.10", "C -3.05 -2.47 0.13", "C -3.07 0.35 0.10", "N -1.84 -0.36 0.37", "C -4.26 2.47 -0.02", "C -3.03 1.75 0.02", "C -0.62 -3.92 0.05", "C -1.82 -1.78 0.21", "C -0.56 -2.49 0.17"]}, "notes_on_the_results": {"doubts": ["Another proposed path gave no reliable top, and could be lower."]}, "run_times": ["r²SCAN+rVV10 relaxations of the perfect sheet's unit in VASP, at eight lattice constants (2 atoms): 292 s on 8 vCPUs (AMD EPYC).", "r²SCAN+rVV10 relaxation in VASP, with any trials of other spin states, 6 runs (70 to 71 atoms): 997 to 5,477 s each on 16 vCPUs (AMD EPYC, Intel Xeon).", "a search for resting places and paths, by the learned potential PET-MAD-S 1.6 (71 atoms): 148 s on 8 vCPUs (AMD EPYC).", "r²SCAN+rVV10 relaxation of one image across its path, in VASP, 37 runs (71 atoms): 756 to 10,970 s each on 16 vCPUs (AMD EPYC, Intel Xeon).", "r²SCAN+rVV10 search for a saddle in VASP, which didn't settle, 6 runs (71 atoms): 5,209 to 26,286 s each on 16 vCPUs (AMD EPYC).", "r²SCAN+rVV10 search for a saddle in VASP, with the guest's vibrations and any trials of other spin states there (71 atoms): 3,708 s on 16 vCPUs (AMD EPYC).", "single points in VASP, with any trials of other spin states, by r²SCAN+rVV10, rev-vdW-DF2, RPBE+D3(0), 4 runs (70 to 71 atoms): 3,658 to 8,824 s each on 16 vCPUs (AMD EPYC, Intel Xeon).", "single points in VASP, with any trials of other spin states, by r²SCAN+rVV10, HSE06+D3(BJ), 4 runs (70 to 71 atoms): 1,982 to 5,337 s each on 32 vCPUs (AMD EPYC, Intel Xeon).", "single points in VASP, with any trials of other spin states, by r²SCAN+rVV10 (70 atoms): 2,406 s on 16 vCPUs (AMD EPYC).", "the guest's vibrations by finite differences, in r²SCAN+rVV10, in VASP (71 atoms): 1,762 s on 16 vCPUs (AMD EPYC).", "single points in VASP, with any trials of other spin states, by r²SCAN+rVV10, rev-vdW-DF2, RPBE+D3(0), 2 runs (1 to 2 atoms): 185 to 362 s each on 8 vCPUs (AMD EPYC, Intel Xeon).", "single points in VASP, with any trials of other spin states, by r²SCAN+rVV10, HSE06+D3(BJ), 2 runs (1 to 2 atoms): 123 to 265 s each on 8 vCPUs (AMD EPYC, Intel Xeon).", "single points in VASP, with any trials of other spin states, by r²SCAN+rVV10 (1 atoms): 145 s on 8 vCPUs (AMD EPYC).", "r²SCAN+rVV10 relaxation in VASP, with any trials of other spin states (2 atoms): 235 s on 8 vCPUs (AMD EPYC)."]}